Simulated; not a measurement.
{"formula": "ScZr2Ti3N6", "space_group": "C2/m", "property": "optical response and colour of a metal", "method": {"name": "r²SCAN", "program": "dft", "known_error": "In our tests on 21 metals, its reflectance near 633 nm missed the measured one by 4 percentage points in the median, but by 19 to 28 in copper, TiN and AuAl₂, and in an earlier test by 38 in VN."}, "notes": ["The spectrum is that of independent particles, without local fields or spin–orbit coupling. The free electrons' damping isn't calculated, but taken as 0.1 eV. The transitions between bands are smeared by 0.1 eV, and their lifetimes, which would smooth peaks and dips, are left out.", "A reflectance is a flat surface's at normal incidence, and the colour is that of its mirror reflection in daylight. They and ε are means over polarisations. The film is free-standing and has that mean ε, and the sunlight is AM1.5G. The sphere is far smaller than the wavelength, and a value for a range is a mean over photon energy. The dip is the lowest clear local minimum from 390 to 750 nm, and its place is only rough.", "The lowest plasmon is taken as the first energy at which ε₁ rises through zero with an ε₂ under 2, or under 5 if that zero is sharp. The strongest peak of energy loss can lie far higher. Over 8 eV ε₁ often grazes zero, so the plasmon can be many eV wide, and another zero could have counted. Its energy hasn't been tested against measurement."], "structure": {"cell": {"a": 13.539, "b": 3.112, "c": 6.218, "beta": 103.12}, "sites": [["Sc", "2a", 0, 0, 0], ["Zr", "4i", 0.3345, 0, 0.6682], ["Ti", "2c", 0, 0, 0.5], ["Ti", "4i", 0.3355, 0, 0.1686], ["N", "4i", 0.1628, 0, 0.5925], ["N", "4i", 0.1688, 0, 0.0731], ["N", "4i", 0.4968, 0, 0.2553]], "relaxed_in": "r²SCAN", "starting_structure": "a calculated one from the Alexandria database"}, "values": {"unscreened_plasma_energy_of_free_electrons_eV": 6.04, "least_unscreened_plasma_energy_over_polarisations_eV": 5.73, "polarisation_of_plasmon_and_onset": "none, as they are those of the mean ε", "lowest_plasmon_eV": 14.96, "interband_onset_eV": null, "reflectance_percent": {"450 nm": 17, "550 nm": 68, "633 nm": 82, "650 nm": 83}, "permittivity_at_633_nm": {"ε1": -8.2, "ε2": 2.8}, "dip_in_reflectance": {"wavelength_nm": 410, "reflectance_percent": 13}, "interband_ε2": {"0.5 eV": 84, "0.75 eV": 23, "1 eV": 9.4, "1.25 eV": 5.3, "1.5 eV": 3.7, "2 eV": 2.3, "3 eV": 2.2, "5 eV": 6.7}, "plasmonic_quality_−ε1/ε2_at_633_nm": 2.9, "colour_CIELAB": {"L*": 85, "a*": -2, "b*": 54, "C*": 54}, "sunlight_absorbed_by_an_opaque_piece_percent": 27, "daylight_through_a_10_nm_film_percent": 72, "width_of_hyperbolic_range_eV": 0.0, "absorption_of_a_small_sphere_in_water_um2_per_um3": {"400 to 700 nm": 46, "700 to 1350 nm": 2.4}, "mean_interband_ε2_from_800_to_2500_nm": 18}, "ground_state": {"method": "r²SCAN", "program": "dft", "energy_above_hull_meV_per_atom": 48, "magnetic_order": "none"}, "notes_on_the_results": {"notes": ["The free electrons' plasma energy is 6.04 eV (6.2 along b, 6.1 at 6° from a and 5.7 nearly perpendicular to the ab plane). The mean ε₁ first rises through zero at 2.69 eV, but with an ε₂ of 2.1 that is too damped to count as a plasmon. With such a loss a zero counts only if its width is under a fifth of its energy, and this one's width is 0.59 eV. The lowest zero that is sharp, or has little loss, is the plasmon at 14.96 eV.", "Up to 8 eV, the mean ε₂ of the transitions between bands has a local peak of 9.1 at 6.1 eV. It is already over 1 at 0.3 eV, the lowest energy that is looked at, so no onset is given. A clear window, in which it stays under 1 just above the plasmon, is looked for only where the plasmon lies under 5 eV.", "Between 0.5 and 5 eV, a small sphere of it in water absorbs with its most prominent peak at 2.32 eV, where its cross-section for each volume is 108 μm² per μm³ and ε is −3.1 + 2.1i for the polarisation that absorbs most. The sphere's plasmon needs ε₁ near −3.5 and a small ε₂.", "From 2.65 eV to 2.75 eV, ε₁ is negative for one polarisation and positive for another, and that is the widest of several such stretches. But to count as hyperbolic it has to be larger in size than ε₂ in both, and no such range is 0.05 eV wide. Within that stretch it comes nearest at 2.71 eV, where ε is −0.36 + 2.0i at 36° from a and 0.46 + 2.3i along b."]}, "run_times": {"this_property": ["r²SCAN single point with independent-particle optics (12 atoms, 576 k-points, 144-point k-mesh for the optics, 126 bands, k·p interpolation between the k-points): 34 s on 16 vCPUs (AMD EPYC)."]}}